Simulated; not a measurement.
{"formula": "Pd4Al3Si", "space_group": "R3", "property": "electric field gradients and quadrupole couplings", "method": {"name": "r²SCAN", "program": "our DFT code", "known_error": "In our tests on 74 crystals, 83 quadrupole couplings of various elements lay typically 10% from the measured ones, and within 25% four times in five, though small ones can be far off."}, "notes": ["The gradients are for atoms at rest. Vzz is the tensor's principal value of largest size. A coupling is the size of eQVzz/h, for the isotope's tabulated quadrupole moment Q (Stone, IAEA, INDC(NDS)-0833, 2021). A site's number counts its element's sites in the structure's order."], "caution": "Some of these results are doubtful; see the notes after them.", "structure": {"cell": {"a": 6.891, "c": 8.297}, "sites": [["Pd", "3a", 0, 0, 0], ["Pd", "9b", 0.0349, 0.264, 0.479], ["Al", "9b", 0.1087, 0.7078, 0.9069], ["Si", "3a", 0, 0, 0.7019]], "relaxed_in": "r²SCAN", "starting_structure": "a calculated one from the Materials Project"}, "values": {"sites": {"Pd1": {"Vzz_1e21_V_per_m2": -0.12, "asymmetry": 0.0, "isotope": "105Pd", "quadrupole_coupling_size_MHz": 1.88, "highest_NQR_line_MHz": 0.565}, "Pd2": {"Vzz_1e21_V_per_m2": 0.9, "asymmetry": 0.91, "isotope": "105Pd", "quadrupole_coupling_size_MHz": 14.4, "highest_NQR_line_MHz": 3.86}, "Al": {"Vzz_1e21_V_per_m2": -1.49, "asymmetry": 0.34, "Vzz_axis": "at 13° to its shortest bond (to Pd)", "isotope": "27Al", "quadrupole_coupling_size_MHz": 5.27, "highest_NQR_line_MHz": 1.55}, "Si": {"Vzz_1e21_V_per_m2": -2.48, "asymmetry": 0.0}}}, "ground_state": {"method": "r²SCAN", "program": "our DFT code", "energy_above_hull_meV_per_atom": 3, "magnetic_order": "none"}, "notes_on_the_results": {"notes": ["By Löwdin's projections, Al's p orbital along the axis of Vzz holds 0.82 electrons, and the two across it 0.72 each on average. These counts move charge from anions to cations, so they compare only between sites with like neighbours, and to about 0.03 electron. In our tests an imbalance of under 0.2 electron followed the gradient poorly.", "The gradient at Pd1 and Pd2 is what is left of large parts that cancel. In our repeats of gradients over 0.3 × 10²¹ V/m² that passed our other checks, our DFT code's and VASP's sizes differed by over a quarter at 3 of 36 sites of Pd and 12 of 55 of Pt.", "At Pd1, Pd2 and Si, a coarser mesh of k-points may change the gradient by up to a quarter, or by 0.04 × 10²¹ V/m² where it is small.", "Where the asymmetry is near 1, Vzz's sign and axis say little."]}, "run_times": {"this_property": ["Our DFT code, r²SCAN single point with electric field gradients, 2 runs (8 atoms): 16 s (2,000 k-points) and 27 s (3,456 k-points) on 16 vCPUs (AMD EPYC).", "Our DFT code, r²SCAN single point (8 atoms, 864 k-points): 39 s on 4 vCPUs (AMD EPYC).", "Together these used 14 vCPU-minutes."]}}